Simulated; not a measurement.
{"formula": "HfSiS", "space_group": "P4/nmm", "property": "relaxed structure and formation energy", "method": {"name": "r²SCAN", "program": "dft", "known_error": "On compounds other than oxides and halides in our tests, it missed measured formation enthalpies by 0.06 eV per atom and volumes by 1.6% on average. Its competing phases and elements may have used any of our builds. Put on one zero, their energies agreed within 0.13 meV per atom in nine of ten, but about one magnetic run in fifty ended in another state."}, "notes": ["A learned potential took the relaxation's first steps, and DFT finished it. No distortion of lower symmetry was looked for, except any that an order of spins or orbitals brings, so the crystal may be unstable against one.", "The values with spin–orbit coupling rest on a further run, with no atom moved. All the others leave it out.", "The hull is built from a list of measured and predicted phases of these elements, in the same method. Most of those were relaxed by a learned potential and then loosely by DFT, which in a few left the potential's cell as it was.", "In our tests the cohesive energies of 22 transition metals missed by 0.4 eV per atom on average, and a compound carries its elements' errors in proportion.", "The states at the Fermi level are averaged over about 0.1 eV.", "The formation energy is relative to hcp Hf, diamond Si and orthorhombic S₈.", "Our list of phases has no other structure of this formula, so none was compared."], "values": {"formation_energy_eV_per_atom": -1.262, "energy_above_hull_meV_per_atom": 0, "cohesive_energy_eV_per_atom": 5.92, "band_gap_eV": 0.0, "states_at_fermi_level_per_eV_per_atom": 0.12, "unenhanced_sommerfeld_coefficient_mJ_per_K2_per_mol_of_atoms": 0.28, "density_g_per_cm3": 7.94, "volume_Å3_per_atom": 16.63, "magnetic_order": "none", "formation_energy_with_spin_orbit_eV_per_atom": -1.258, "band_gap_with_spin_orbit_eV": 0.0, "states_at_fermi_level_with_spin_orbit_per_eV_per_atom": 0.11, "dimensions_of_bonding": 3, "is_polar": false, "nearest_neighbours_Å": {"Si–Si": 2.49, "Hf–S": 2.65}, "neighbours": {"Hf": "5 S (4 at 2.65 and 1 at 2.83 Å), 4 Si at 2.78 Å and 4 Hf at 3.53 Å", "Si": "4 Si at 2.49 Å and 4 Hf at 2.78 Å", "S": "5 Hf (4 at 2.65 and 1 at 2.83 Å) [SHf₅ square pyramid]"}, "lowest_mixture_of_other_formulas": [{"formula": "HfS2", "space_group": "P-3m1", "share_of_atoms": 0.5, "formation_energy_eV_per_atom": -1.804, "structure_is_from": "the Materials Project"}, {"formula": "HfSi", "space_group": "Pnma", "share_of_atoms": 0.333, "formation_energy_eV_per_atom": -0.857, "structure_is_from": "the Materials Project"}, {"formula": "Si", "share_of_atoms": 0.167}], "energy_above_that_mixture_meV_per_atom": -74}, "measured": ["Measured at an unlisted temperature: a = 3.520 Å and c = 8.000 Å (Onken et al., Zeitschrift für anorganische und allgemeine Chemie 333, 267, 1964; COD 1538432). The relaxed volume is 0.7% larger. In the measured cell, the relaxed fractional coordinates put every atom within 0.05 Å of its measured place.", "The measured resistivity is 33 μΩ cm, in the basal plane, for a current along [100], at 300 K, by a transport measurement, on a single crystal (Kumar et al., arXiv:1612.05176, 2016).", "Measured: band gap 0 eV (PbFCl-type tetragonal, metallic, no gap).", "Measured: volume 16.52 Å³/atom (diffraction)."], "structure": {"origin_choice": 2, "cell": {"a": 3.528, "c": 8.019}, "sites": [["Hf", "2c", 0.25, 0.25, 0.2679], ["Si", "2a", 0.75, 0.25, 0], ["S", "2c", 0.25, 0.25, 0.6211]], "relaxed_in": "r²SCAN", "before_relaxation": {"source": "a measured one from the Crystallography Open Database", "space_group": "P4/nmm", "origin_choice": 2, "cell": {"a": 3.52, "c": 8}, "sites": [["Hf", "2c", 0.25, 0.25, 0.269], ["Si", "2a", 0.75, 0.25, 0], ["S", "2c", 0.25, 0.25, 0.615]]}}, "notes_on_the_results": {"notes": ["Through its 5 S, Hf shares edges with 8 Hf, and corners with 4 Hf (Hf–S–Hf 141°). That count leaves out Si.", "The relaxed crystal is itself among the listed phases, one from the Materials Project, and the Materials Project or the COD lists a sample in its space group.", "No lower state came from starting with parallel spins.", "It has no gap, as the valence and conduction bands overlap, by at least 0.48 eV.", "With spin–orbit coupling it has no gap, as the valence and conduction bands overlap by at least 0.43 eV. Without it there is none, as they overlap by at least 0.48 eV. The two overlaps come from different k-points, so a change in them needn't all be the coupling's."]}, "run_times": {"relaxation_and_ground_state": ["r²SCAN single point, 5 runs (6 atoms): from 3 s (294 k-points, light settings) to 23 s (864 k-points) on 4 vCPUs, summing to 47 s.", "r²SCAN relaxation, 2 runs (6 atoms): 12 s (384 k-points, 5 steps) and 22 s (864 k-points, 4 steps) on 4 vCPUs.", "r²SCAN single point with band energies, 3 runs (6 atoms, 432 k-points): from 9 s (bands at 20 k-points) to 16 s (bands at 214 k-points) on 4 vCPUs (AMD EPYC), summing to 35 s.", "r²SCAN single point with band energies (6 atoms, 432 k-points, bands at 656 k-points): 8 s on 16 vCPUs (AMD EPYC).", "r²SCAN single point with density of states (6 atoms, 216 k-points, 1,728-point k-mesh for the density of states): 11 s on 4 vCPUs (AMD EPYC).", "r²SCAN+SOC single point with density of states (6 atoms, 216 k-points, 1,728-point k-mesh for the density of states): 2.5 min on 4 vCPUs (Intel Xeon Platinum 8259CL).", "r²SCAN+SOC single point with band energies (6 atoms, 216 k-points, bands at 12 k-points): 15 s on 4 vCPUs (Intel Xeon Platinum 8124M).", "Together these used 21 vCPU-minutes."]}}